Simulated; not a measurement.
{"step": "dmbd* → CH3C(CH)C(CH2)CH3* + H*", "abbreviations": {"dmbd": "2,3-dimethylbutadiene, C6H10"}, "face": "Ru(10-15)", "about": "Part of a network of reactions for the thermal atomic layer deposition of Ru on itself. The slab was cut from the crystal at rev-vdW-DF2's lattice (a = 2.711, c = 4.276 Å), and is 7.2 Å thick, with its lowest 50% of atoms held. It has narrow (0001) terraces, between steps of both close-packed sorts. In rev-vdW-DF2's tests of this slab with Cl, CO and an adatom, a finer k-mesh than the energies' moved an energy of adsorption by up to 0.01 eV (0.6%), a wider cell (where the site was the same) by 0.01 eV (0.6%), and more held layers by 0.13 eV (7.0%), where the percentages are of those energies' mean size.", "method": "Plane-wave PAW DFT in our DFT code. rev-vdW-DF2 made the structures and vibrations, from starts that learned potentials proposed, and r²SCAN+rVV10, optB88-vdW and RPBE are single points on those structures. optB88-vdW is close kin to rev-vdW-DF2, so their agreement shows little, and RPBE has no dispersion, so it binds large fragments too weakly. A star marks what is adsorbed. Each fragment is alone in its cell on a clean face, where a film that grows is crowded and rough. Energies are electronic, with no zero-point energy unless they say so. The slab is Ru80, with its lowest 40 atoms held, in a cell of 1.35 nm² by 25 Å, with a dipole correction. Its k-mesh is 2×2 shifted for structures and 3×3 for energies, which are extrapolated from a Gaussian smearing of 0.2 eV. Each energy had a search for lower electronic states. rev-vdW-DF2's also tested for a magnet, and the other methods have spin only where it found one. Wavenumbers are with the slab held still, so by the reduced mass the stretch of a bond to one of its atoms is too low, by up to about half where that atom is much the lighter. Reactants and products are each at their lowest found, and apart, from runs that aren't among those timed here. Free molecules and solids were relaxed in rev-vdW-DF2 too, in cells and meshes of their own, and each method has one cutoff for them and the slab. Atoms count as bonded within 1.22 times the sum of their covalent radii plus 0.1 Å, and hollows of different stacking aren't told apart.", "search": "The learned potential PET-MAD began 18 scans and 40 guesses with the bonds half made, and refined the lowest, which it also tried at 24 other places. Another learned potential climbed from 32 copies of the lowest tops. DFT tried 4 of the lowest paths, and a lower one may exist. Moves between sites and conformers are taken to be faster than the step. One calculator jumped between all these structures, which is the likely cause of any warning on its trajectory's energy.", "known_errors": ["Against 15 barriers of small molecules on Ru, Rh, Ir and NiAl, derived from measurements (three are those of functionals that match molecular beams, one of them RPBE), the mean absolute error was 0.41 eV (46% of the mean size) in rev-vdW-DF2, 0.50 (55%) in r²SCAN+rVV10, 0.35 (39%) in optB88-vdW and 0.16 (18%) in RPBE. On average rev-vdW-DF2 put the 7 from the gas 0.56 eV (77%) too low, the 5 splittings on the surface 0.29 eV (31%) too low and the 3 recombinations 0.28 eV (22%) too high. In rev-vdW-DF2, 29 differences between them of over 0.2 eV (0.87 on average) were 58% off, and 86% had the right sign. So rev-vdW-DF2 missed our pass mark (0.2 eV and 25%, with differences under 50% off and 85% right in sign). RPBE met it. Trends between faces are barely tested. No measured case had a halogen, a precursor or a large ligand, or was on Mo or a silicide.", "A random 162 steps were searched again on PET-MAD alone, about three times as hard and from another seed. In rev-vdW-DF2 its top was over 0.1 eV lower (about 14% of a typical barrier) in 24, and that much higher in 11. Only 10 of the lower ones were converged saddles that lead to the products, and those were at most 0.5 eV lower.", "As a test of the program alone, VASP made r²SCAN+rVV10 single points on the same structures for 1099 steps of smaller fragments without spin. Its barriers differed from our DFT code's by a mean 0.004 eV (0.6% of their mean size), and by at most 0.03."], "outcome": "The top is a saddle that was converged on DFT's forces, with a negative curvature along its mode. DFT relaxations from its two sides gave the structures before and after it. Those could stop at 0.05 eV/Å, so either may be a shelf and no true minimum.", "top_above_the_reactants_eV": {"rev-vdW-DF2": 0.86, "r²SCAN+rVV10": 0.91, "optB88-vdW": 0.9, "RPBE": 0.88, "range": "0.05 eV, 6% of their mean size (0.05 eV without RPBE)"}, "top_above_the_free_molecule_eV": {"rev-vdW-DF2": -2.31, "r²SCAN+rVV10": -2.68, "optB88-vdW": -2.19, "RPBE": -0.79, "range": "1.89 eV, 95% of their mean size (0.49 eV without RPBE)", "signs": "agree"}, "reaction_energy_eV": {"rev-vdW-DF2": 0.17, "r²SCAN+rVV10": 0.1, "optB88-vdW": 0.36, "RPBE": 0.52, "range": "0.42 eV, 146% of their mean size (0.26 eV without RPBE)", "signs": "agree"}, "rates": {"about": "By transition-state theory, at kT/h over the highest in free energy of the top and the two sides, with no tunnelling, diffusion or count of equivalent paths. Where two fragments meet, a constant is per site, and is to be multiplied by both coverages. The adsorbate's atoms vibrate harmonically on a rigid slab, with imaginary modes and those under 50 cm⁻¹ raised to that, which understates the entropy of what is loosely bound.", "°C": [200, 300, 400], "forward": {"rev-vdW-DF2_zero_point_change_to_the_top_eV": -0.17, "rev-vdW-DF2_prefactor_over_the_top_at_300_°C_per_s": "8.1e+12", "log10_rate_constant_per_s": {"rev-vdW-DF2": [5.5, 6.8, 7.8], "r²SCAN+rVV10": [4.9, 6.4, 7.4], "optB88-vdW": [5.0, 6.4, 7.5], "RPBE": [5.3, 6.7, 7.7], "range": [0.6, 0.4, 0.4], "range_without_RPBE": [0.6, 0.4, 0.4]}}, "backward": {"rev-vdW-DF2_zero_point_change_to_the_top_eV": 0.07, "rev-vdW-DF2_prefactor_over_the_top_at_300_°C_per_s": "1.2e+13", "log10_rate_constant_per_s": {"rev-vdW-DF2": [5.0, 6.4, 7.4], "r²SCAN+rVV10": [3.6, 5.3, 6.5], "optB88-vdW": [6.5, 7.7, 8.5], "RPBE": [8.5, 9.4, 10.0], "range": [4.9, 4.1, 3.5], "range_without_RPBE": [2.9, 2.4, 2.0]}}, "from_the_gas": {"about": "Of an ideal gas that is trapped at every collision, and then either leaves or takes this step, on 15 sites a nm².", "collisions_per_site_and_s_at_10_Pa": [8900.0, 8100.0, 7500.0], "log10_chance_per_collision": {"rev-vdW-DF2": [0.0, 0.0, 0.0], "r²SCAN+rVV10": [0.0, 0.0, 0.0], "optB88-vdW": [0.0, 0.0, 0.0], "RPBE": [0.0, 0.0, 0.0], "range": [0.0, 0.0, 0.0], "range_without_RPBE": [0.0, 0.0, 0.0]}}}, "in_rev-vdW-DF2": {"apart": {"dmbd*": "C to 1 Ru (×3); C to 2 Ru", "CH3C(CH)C(CH2)CH3*": "C to 3 Ru; H to 1 Ru; C to 1 Ru (×2); C to 2 Ru", "H*": "H to 2 Ru"}, "along_the_path": {"before": {"eV_against_the_top_on_the_structures_mesh": -0.84, "parting_C10–H12_Å": 1.11, "bonded": "C to 1 Ru (×2); C to 2 Ru (×2)"}, "top": {"eV_against_the_top_on_the_structures_mesh": 0.0, "parting_C10–H12_Å": 1.75, "bonded": "C to 1 Ru (×3); C to 2 Ru; H to 1 Ru"}, "after": {"eV_against_the_top_on_the_structures_mesh": -0.55, "parting_C10–H12_Å": 2.87, "bonded": "C to 1 Ru (×3); C to 2 Ru; H to 2 Ru"}}, "at_the_top": {"bonds_to_the_slab_Å": {"C1–Ru(s)": [2.17], "C4–Ru(s)": [2.43], "C9–Ru(s)": [2.1], "C10–Ru(s)": [2.1, 2.11], "H12–Ru(s)": [1.68]}, "own_bonds_Å": {"C1–C4": 1.45, "C4–C5": 1.52, "C4–C9": 1.47, "C9–C10": 1.47, "C9–C13": 1.51}, "bader_charge_e": -0.48, "bader_charges_e": {"C1": -0.17, "C4": -0.08, "C5": 0.03, "C9": -0.08, "C10": -0.29, "C13": 0.03}, "work_function_eV": {"clean": 4.87, "with_it": 4.44}, "d_band_centre_of_the_bonded_atoms_when_clean_eV": -1.32, "largest_move_of_a_slab_atom_Å": 0.14, "wavenumbers_cm-1": "821i 62 100 126 163 175 181 200 306 316 383 399 434 467 469 557 597 644 690 788 858 884 956 968 991 1008 1049 1130 1199 1268 1289 1348 1355 1402 1414 1420 1432 1440 1749 2904 2912 2972 2986 2996 3003 3011 3033 3069", "structure_Å": "C1 0.00 0.00 1.91; H2 0.42 -0.82 2.51; H3 -1.09 -0.04 1.83; C4 0.65 1.28 2.04; C5 2.03 1.28 2.68; H6 2.54 0.33 2.50; H7 2.68 2.09 2.32; H8 1.90 1.40 3.77; C9 -0.08 2.55 1.88; C10 0.73 3.72 1.53; H11 1.68 3.92 2.04; H12 -0.07 5.27 1.63; C13 -1.55 2.66 2.18; H14 -1.97 3.60 1.79; H15 -2.14 1.83 1.76; H16 -1.70 2.65 3.28; Ru(s) 0.82 -0.27 -0.07; Ru(s) 0.57 2.41 -0.12; Ru(s) 0.24 5.07 -0.01"}}, "notes": ["No barrier was sought between the gas and its adsorbed state."], "run_times": ["a search for a fragment's poses with the learned potential PET-MAD (96 atoms): 775 s on 16 vCPUs (AMD EPYC).", "a search for a step's saddles with the learned potential PET-MAD (96 atoms): 727 s on 16 vCPUs (Intel Xeon).", "rev-vdW-DF2 search for a saddle and its ends in our DFT code, with the learned potential PET-MAD choosing the steps, 2 runs (96 atoms): 549 to 1,875 s each on 16 vCPUs (AMD EPYC, Intel Xeon).", "rev-vdW-DF2 relaxation of a slab in our DFT code (80 atoms): 45 s on 16 vCPUs (AMD EPYC).", "rev-vdW-DF2 single point on a slab in our DFT code, with a search for lower electronic states, 3 runs (80 to 96 atoms): 31 to 407 s each on 16 vCPUs (AMD EPYC).", "r²SCAN+rVV10 single point on a slab in our DFT code, with a search for lower electronic states, 2 runs (80 to 96 atoms): 170 to 289 s each on 16 vCPUs (AMD EPYC).", "optB88-vdW single point on a slab in our DFT code, with a search for lower electronic states, 2 runs (80 to 96 atoms): 45 to 80 s each on 16 vCPUs (AMD EPYC).", "RPBE single point on a slab in our DFT code, with a search for lower electronic states, 2 runs (80 to 96 atoms): 39 to 72 s each on 16 vCPUs (AMD EPYC).", "searches for saddles and their ends with a learned potential, and not DFT (96 atoms): 25 s on one shared H100.", "rev-vdW-DF2 force constants of an adsorbate by finite differences in our DFT code, 3 runs (96 atoms): 641 to 1,753 s each on 16 vCPUs (AMD EPYC, Intel Xeon)."]}